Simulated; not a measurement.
{"formula": "SiAs2", "space_group": "Pbam", "property": "dielectric response", "method": {"name": "r²SCAN perturbation theory for the field, and r²SCAN+rVV10 finite displacements for the vibrations, at 0 K", "program": "dft", "known_error": "In our tests against measurements, in r²SCAN, electronic permittivities of main-group and closed-shell compounds were typically 4% too high (65 crystals), and static ones under 20 were 4% off (85, mostly measured at room temperature)."}, "notes": ["In our tests on crystals that have gaps under 1.5 eV and no Pb or Bi, the electronic permittivity was up to 40% off.", "The indices and the reflectance, at normal incidence, hold well below the gap and above the vibrations, and the polarisability is by Clausius and Mossotti's relation. A single permittivity is a mean over directions, and the single index and the reflectance follow from the mean electronic permittivity. The principal indices are listed lowest first, and the birefringence is their spread.", "Tensors have x along a and y in the plane of a and b, and a Born tensor is that of the atom at its site's listed position, with a row for each direction of the field. An element's sites are numbered in the structure's order.", "The listed frequencies are harmonic, at Γ and transverse, with each degenerate set given once. Stability away from Γ wasn't calculated.", "The remaining notes are on the crystal's structure and ground state.", "The gap in r²SCAN+rVV10 is typically 20 to 30% too narrow, by our tests."], "caution": "Some of these results are doubtful; see the notes after them.", "values": {"static_permittivity": 10.8, "electronic_permittivity": 10.3, "ionic_permittivity": 0.59, "refractive_index": 3.2, "principal_refractive_indices": [2.973, 3.184, 3.432], "birefringence": 0.459, "reflectance_below_the_gap": 0.275, "electronic_polarisability_Å3_per_formula_unit": 12.6, "static_permittivity_tensor": [[11.0, 0, 0], [0, 9.09, 0], [0, 0, 12.5]], "electronic_permittivity_tensor": [[10.1, 0, 0], [0, 8.84, 0], [0, 0, 11.8]], "born_charges_e": [{"site": "Si1", "mean": 1.2, "tensor": [[1.64, 0.56, 0], [0.19, 0.19, 0], [0, 0, 1.77]]}, {"site": "Si2", "mean": 1.32, "tensor": [[1.38, -1.24, 0], [-0.59, 0.95, 0], [0, 0, 1.64]]}, {"site": "As1", "mean": -1.0, "tensor": [[-1.05, -0.74, 0], [-0.25, -0.45, 0], [0, 0, -1.51]]}, {"site": "As2", "mean": -0.17, "tensor": [[-0.68, 0.25, 0], [-0.14, 0.24, 0], [0, 0, -0.05]]}, {"site": "As3", "mean": -1.06, "tensor": [[-1.37, 0.08, 0], [0.19, -0.19, 0], [0, 0, -1.63]]}, {"site": "As4", "mean": -0.29, "tensor": [[0.09, -0.13, 0], [0.06, -0.74, 0], [0, 0, -0.22]]}], "infrared_active_frequencies_cm-1": [51, 61, 82, 85, 93, 118, 137, 139, 144, 146, 184, 188, 202, 214, 228, 262, 263, 362, 369, 377, 378, 397, 399, 402, 421, 433, 445], "permittivity_that_each_adds": [0.0, 0.01, 0.02, 0.01, 0.0, 0.0, 0.0, 0.04, 0.0, 0.01, 0.0, 0.0, 0.01, 0.0, 0.0, 0.01, 0.01, 0.02, 0.02, 0.13, 0.21, 0.02, 0.02, 0.03, 0.0, 0.03, 0.0], "other_optical_frequencies_cm-1": [20, 26, 42, 57, 62, 63, 66, 74, 89, 91, 98, 99, 104, 106, 118, 136, 139, 149, 151, 186, 191, 199, 216, 228, 229, 229, 262, 264, 362, 363, 363, 371, 373, 374, 376, 378, 396, 400, 401, 420, 435, 443], "highest_polar_longitudinal_frequency_cm-1": 445}, "structure": {"cell": {"a": 10.171, "b": 15.047, "c": 3.65}, "sites": [["Si", "4g", 0.0918, 0.1462, 0], ["Si", "4h", 0.1897, 0.7641, 0.5], ["As", "4g", 0.1671, 0.2942, 0], ["As", "4g", 0.2277, 0.5449, 0], ["As", "4h", 0.0472, 0.8896, 0.5], ["As", "4h", 0.0983, 0.6141, 0.5]], "relaxed_in": "r²SCAN+rVV10", "starting_structure": "a calculated one from the Materials Project"}, "ground_state": {"method": "r²SCAN+rVV10", "program": "dft", "energy_above_hull_meV_per_atom": 0, "magnetic_order": "none"}, "notes_on_the_results": {"notes": ["Light that passes straight through the layers has indices of 3.184 and 3.432, which differ by 0.248. The least direct gap is only 1.29 eV in r²SCAN+rVV10, whose gaps are usually too narrow, so the electronic permittivity and the figures that grow with it may be too large. In our tests r²SCAN's ε∞ was 7% above measurement in GaAs, but 29% in Cu₂O, whose band edge has d states.", "For a field straight across the layers the static permittivity is 9.09. Of the 0.59 that the ions add to the mean permittivity, 0.21 comes from the vibration at 378 cm⁻¹ (kinetic energy 76% Si and 24% As) and 0.13 from that at 377 cm⁻¹ (80% Si and 20% As). The polar vibrations' mean frequency, weighted by what each adds and taken over inverse squares, is 268 cm⁻¹. That leaves out those under 85 cm⁻¹, which together add only 0.03.", "The lowest optical vibration's kinetic energy is 84% As and 16% Si, and the highest one's 83% Si and 17% As.", "The lowest vibration at Γ, at 20 cm⁻¹, is too near zero to tell whether the crystal would distort.", "The structure's symmetry forbids piezoelectricity."]}, "run_times": {"this_property": ["r²SCAN+rVV10 finite-difference Γ-point phonons with their ground state (24 atoms, 40 k-points): 6.1 min on 16 vCPUs (AMD EPYC).", "r²SCAN DFPT permittivity and Born charges with their ground state (24 atoms, 40 k-points, further k-points of its own for the field's response): 92 s on 16 vCPUs (AMD EPYC).", "Together these used 2.0 vCPU-hours."]}}